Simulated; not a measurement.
{"formula": "MgNbPtCu", "space_group": "F-43m", "property": "plasma frequency and Fermi velocity", "method": {"name": "r²SCAN", "program": "The DFT code and BoltzTraP2 26.3.1", "known_error": "In our tests on 28 metals, its plasma frequencies missed the measured ones by 13% in the median and were mostly too high, most of all in the magnets Fe and FeSn, at 1.7 and 2.6 times the measured."}, "notes": ["BoltzTraP2 interpolated the bands from 286 irreducible k-points. The sums over the Fermi surface are at 300 K, without spin–orbit coupling. The plasma frequency is Drude's, unscreened. All electrons are taken to have one mean free path λ, which isn't calculated. Correlations that make electrons heavier are left out."], "caution": "Some of these results are doubtful; see the notes after them.", "structure": {"cell": {"a": 6.293}, "sites": [["Mg", "4a", 0, 0, 0], ["Nb", "4b", 0.5, 0.5, 0.5], ["Pt", "4c", 0.25, 0.25, 0.25], ["Cu", "4d", 0.75, 0.75, 0.75]], "relaxed_in": "r²SCAN", "starting_structure": "a calculated one from the Open Quantum Materials Database"}, "values": {"plasma_frequency_eV": 1.43, "rms_fermi_velocity_1e5_m_per_s": 2.31, "resistivity_times_mean_free_path_1e-16_ohm_m2": 70.1}, "ground_state": {"method": "r²SCAN", "program": "dft", "energy_above_hull_meV_per_atom": 109, "magnetic_order": "none"}, "notes_on_the_results": {"notes": ["On their own k-mesh, these sums have 0.23 states per eV and atom at the Fermi level.", "In this method it has few carriers, whose number rests on a slight overlap of the bands, so these figures are only rough."]}, "run_times": {"this_property": ["r²SCAN single point with band energies, 5 runs (4 atoms, 9×9×9 k-mesh): from 8 s (bands at 56 k-points) to 20 s (bands at 320 k-points) on 4 vCPUs, summing to 70 s.", "BoltzTraP2, band interpolation and Boltzmann transport, 3 runs (4 atoms, 4 bands): from 4 s (56 irreducible k-points) to 5 s (286 irreducible k-points) on 4 vCPUs (AMD EPYC), summing to 13 s.", "Together these used 5.5 vCPU-minutes."]}}